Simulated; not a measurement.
{"material": "amorphous SiO₂/largely crystalline HfO₂ with an oxide layer of 50% Mg and 50% V, at 3.6×10¹⁴ cations/cm²", "family": "thinner and thicker dipole layers between amorphous silica and largely crystalline hafnia", "design": {"dopant": "V", "codopant": "Mg", "share": 50, "cations": 4}, "added_cations_1e14_per_cm2": {"Mg": 1.81, "V": 1.81}, "method": "Learned potentials made this structure. NEP89 quenched the two films, and PET-MAD relaxed them, and then, with every mass set to 25 u, melted the middle of the stack at 5000 K, held it at 3200 K for 4.5 ps, cooled it to 1400 K in 9 ps and then to 100 K, and relaxed it. r²SCAN at 500 eV (PAW, Γ point, dipole correction) then relaxed it for up to 12 steps, towards 0.12 eV/Å. Atoms tagged 0 stayed where the potentials put them, and those tagged 2 moved as one body. The undoped stacks' and crystalline oxides' values were calculated beforehand in the DFT code, with the same PAW files. A threshold shift is the vacuum step of a blank, which is the same stack with a layer of HfO₂, less this stack's. The blank's layer has as many cations as this one. What HSE06 adds to the blank is taken from a blank with eight. No cell was tested for whether bonds still join the silica to the hafnia.", "check_against_measurements": "At this dose the method failed its check. With La, Al and Y, mean shifts from the blank were 0.165 V off, where predicting no shift gives 0.166, though the three came out in the measured order. From the stack with no layer, which wasn't the check's zero, they were 0.05 V off. The measured values were interpolated or scaled from other doses, and the other elements and quantities are unchecked at this one. Measured with Mg alone, in other stacks: −0.2 V (Ritzenthaler et al., ICICDT 2015) and −0.5 V (Sato et al., VLSI Symposium 2008), both at unknown doses. No measured shift was compared for V.", "limits": "There is no silicon channel, gate metal or fixed charge, and the layer was put at the interface by hand. The potentials have no explicit long-range electrostatics. PET-MAD's energies favour large dipoles more than r²SCAN's do, so it probably exaggerates differences between layers. The slab's free faces can set its gap. The melt's height is fixed by an assumed volume for each oxide, which the added thickness mostly repeats.", "note": "This is one small glass. Its step scatters from glass to glass by 0.6 to 1.2 V, depending on the layer, so only the mean of many is a prediction. A state's shares are as the DFT code divides it among the atoms, and another division would give other shares.", "zero_of_the_shifts": "The blank only adds HfO₂ to HfO₂, which should shift nothing, yet its vacuum step lies 0.21 ± 0.05 V from that of the stack with no layer, for an unknown cause. So the zero of these shifts is unsure by about that much, and those from the blank were mostly more negative than the measured ones. This layer's mean shift is negative from the blank and positive from the stack with no layer, so the calculation doesn't show which way it moves a threshold.", "threshold_shift_of_all_cells_V": {"mean": -0.188, "standard_error": 0.069, "cells": 125, "mean_from_the_stack_with_no_layer": 0.022}, "r2SCAN": {"vacuum_step_hafnia_less_silica_eV": -1.135, "slab_gap_eV": 1.97, "highest_filled_state_shares": {"O": 0.94, "Si": 0.0, "Hf": 0.04, "V": 0.0, "Mg": 0.01}, "lowest_empty_state_shares": {"O": 0.21, "Si": 0.0, "Hf": 0.03, "V": 0.75, "Mg": 0.0}, "threshold_shift_V": -0.375, "largest_force_left_eV_per_angstrom": 0.113, "dopants": {"Mg": {"effective_coordination_number": 5.32, "oxygen_bond_angstrom": 2.113, "share_of_its_oxygens_on_Si": 0.4, "share_of_its_oxygens_on_Hf": 0.8}, "V": {"effective_coordination_number": 4.18, "oxygen_bond_angstrom": 1.78, "share_of_its_oxygens_on_Si": 0.3, "share_of_its_oxygens_on_Hf": 0.6}}, "Si_O_Si_bridges": 43, "oxygens_on_one_Si": 10, "O_O_bonds": 0}, "structure_from_the_learned_potentials": {"cell_angstrom": [10.5, 10.5, 28.0], "elements": "O O O O O O Si O Si Si Si O O O O O Si Si Si O O O O O O Si Si Si O O O Si O O O O Si O O O O Si O O O O Si Si O O Si Si O O Si O O O O O Si Si Si Si O O O Si O O O Si O O Hf O O Hf O Hf O O O Hf O Hf O O O O Hf O Hf Hf Hf Hf O O O O O O Hf O O O Hf O Hf O O O O Hf O O Hf Hf O O O Hf O O Hf O Hf O O O Hf Hf O O O Hf Hf O O O O Hf O O O V O V Mg O Mg O O O O", "tags": "10111001101101000101001001100010000101111001000010001111001111100101010121112212222122111221211121121122211112112222121221122112211122122111222111111111111", "positions_angstrom": [[8.29, 2.63, 10.213], [5.072, 6.774, 6.715], [5.454, 6.357, 10.222], [6.591, 3.7, 13.403], [2.821, 8.332, 10.692], [7.881, 7.636, 6.378], [1.552, 8.604, 6.72], [5.551, 8.942, 14.868], [4.312, 5.262, 10.057], [4.148, 9.952, 6.553], [7.169, 0.552, 11.674], [3.057, 5.668, 11.001], [2.979, 3.093, 6.622], [3.925, 9.484, 12.719], [3.766, 5.393, 8.445], [9.77, 1.144, 8.81], [4.413, 2.364, 6.854], [5.107, 9.953, 13.713], [8.202, 1.289, 9.214], [5.015, 3.974, 10.813], [1.189, 4.68, 8.204], [5.832, 3.13, 6.546], [0.09, 9.273, 12.856], [2.469, 7.542, 7.585], [9.342, 5.638, 5.657], [2.088, 6.957, 11.126], [3.941, 9.401, 11.109], [9.357, 4.074, 6.103], [6.7, 7.83, 8.569], [0.802, 9.751, 7.584], [0.918, 6.759, 10.057], [0.252, 5.694, 9.065], [4.373, 0.968, 6.006], [9.897, 6.681, 8.065], [2.63, 5.498, 6.122], [7.57, 7.534, 11.129], [3.447, 0.871, 9.007], [6.202, 1.85, 11.724], [0.377, 10.049, 10.318], [9.49, 1.875, 14.415], [1.532, 7.075, 12.646], [7.42, 2.819, 6.826], [1.883, 1.278, 8.824], [4.148, 3.186, 13.108], [0.444, 3.66, 6.016], [4.423, 2.023, 8.442], [1.805, 4.212, 6.747], [0.62, 0.262, 8.823], [6.455, 10.103, 12.775], [3.784, 10.035, 8.145], [9.432, 7.019, 6.524], [6.34, 7.835, 6.992], [5.375, 8.928, 10.559], [9.905, 4.686, 9.972], [6.311, 7.693, 10.12], [1.452, 2.765, 14.214], [8.34, 2.939, 5.417], [7.462, 1.465, 7.759], [4.448, 0.734, 14.546], [3.663, 0.403, 10.541], [5.538, 3.256, 12.235], [7.91, 6.422, 12.3], [0.11, 2.378, 13.355], [3.541, 6.37, 7.17], [8.438, 3.956, 7.502], [7.354, 0.203, 10.063], [2.795, 9.296, 5.848], [8.999, 3.882, 11.014], [5.598, 9.187, 6.428], [7.906, 4.968, 11.557], [0.24, 7.899, 5.981], [10.338, 10.476, 11.797], [7.774, 3.03, 20.564], [9.119, 4.587, 15.241], [2.413, 6.857, 18.311], [3.467, 6.315, 16.825], [7.773, 10.031, 20.565], [3.935, 1.276, 21.062], [7.33, 9.375, 16.612], [1.27, 6.525, 22.157], [7.817, 1.278, 22.522], [10.302, 6.527, 20.763], [10.301, 3.027, 20.765], [7.274, 2.956, 18.378], [2.564, 4.776, 22.533], [1.27, 3.025, 22.157], [1.52, 8.777, 17.789], [3.752, 1.257, 18.993], [8.991, 1.164, 18.95], [7.817, 4.778, 22.52], [6.524, 3.025, 22.151], [6.418, 8.228, 18.929], [9.187, 4.776, 21.049], [2.604, 2.809, 18.404], [7.336, 6.535, 18.479], [7.475, 9.824, 18.537], [0.124, 1.276, 22.577], [9.973, 10.294, 16.497], [0.688, 7.513, 15.143], [5.378, 1.275, 22.583], [3.584, 3.193, 16.522], [3.468, 4.691, 18.827], [1.27, 10.025, 22.157], [0.123, 4.777, 22.579], [2.524, 6.529, 20.575], [8.779, 4.808, 18.789], [7.695, 3.107, 14.98], [0.592, 6.366, 17.609], [3.336, 2.412, 14.648], [10.3, 10.026, 20.766], [9.455, 6.652, 12.82], [1.532, 0.947, 18.174], [5.048, 10.026, 20.77], [6.524, 6.525, 22.15], [2.564, 1.279, 22.534], [5.377, 8.275, 22.582], [7.098, 7.665, 15.347], [9.187, 1.276, 21.05], [3.624, 8.433, 18.978], [2.522, 3.03, 20.574], [7.775, 6.53, 20.564], [9.835, 4.826, 17.027], [6.171, 4.777, 18.751], [2.565, 8.278, 22.531], [3.936, 8.276, 21.06], [8.627, 6.741, 16.843], [4.864, 4.91, 17.173], [5.377, 4.776, 22.582], [7.816, 8.277, 22.519], [6.994, 6.662, 13.6], [10.103, 8.236, 16.858], [10.237, 1.469, 17.472], [0.123, 8.275, 22.579], [5.048, 3.026, 20.77], [6.137, 6.446, 16.716], [6.524, 10.025, 22.152], [9.188, 8.276, 21.049], [9.897, 3.421, 12.305], [6.473, 1.124, 18.121], [3.835, 10.177, 17.071], [5.048, 6.525, 20.768], [3.935, 4.775, 21.061], [2.522, 10.032, 20.575], [0.79, 3.362, 17.565], [7.122, 1.213, 15.166], [2.858, 9.986, 18.351], [6.347, 3.574, 16.514], [0.132, 7.678, 13.57], [8.647, 0.004, 14.962], [0.702, 1.21, 12.36], [5.78, 0.277, 16.271], [9.098, 8.443, 18.766], [8.763, 2.85, 17.02], [8.768, 0.423, 12.077], [8.936, 8.471, 14.838]]}, "structure_after_r2SCAN": {"cell_angstrom": [10.5, 10.5, 28.0], "elements": "O O O O O O Si O Si Si Si O O O O O Si Si Si O O O O O O Si Si Si O O O Si O O O O Si O O O O Si O O O O Si Si O O Si Si O O Si O O O O O Si Si Si Si O O O Si O O O Si O O Hf O O Hf O Hf O O O Hf O Hf O O O O Hf O Hf Hf Hf Hf O O O O O O Hf O O O Hf O Hf O O O O Hf O O Hf Hf O O O Hf O O Hf O Hf O O O Hf Hf O O O Hf Hf O O O O Hf O O O V O V Mg O Mg O O O O", "tags": "10111001101101000101001001100010000101111001000010001111001111100101010121112212222122111221211121121122211112112222121221122112211122122111222111111111111", "positions_angstrom": [[8.239, 2.634, 10.18], [5.072, 6.774, 6.715], [5.405, 6.418, 10.278], [6.691, 3.737, 13.076], [2.848, 8.266, 10.512], [7.881, 7.636, 6.378], [1.552, 8.604, 6.72], [5.484, 8.905, 14.749], [4.319, 5.275, 10.028], [4.148, 9.952, 6.553], [7.167, 0.474, 11.646], [3.055, 5.622, 10.982], [2.979, 3.093, 6.622], [3.861, 9.324, 12.61], [3.766, 5.393, 8.445], [9.77, 1.144, 8.81], [4.413, 2.364, 6.854], [5.044, 9.853, 13.554], [8.202, 1.289, 9.214], [5.075, 3.943, 10.612], [1.189, 4.68, 8.204], [5.832, 3.13, 6.546], [0.262, 9.386, 12.868], [2.469, 7.542, 7.585], [9.342, 5.638, 5.657], [2.108, 6.937, 11.074], [3.898, 9.362, 11.002], [9.357, 4.074, 6.103], [6.7, 7.83, 8.569], [0.802, 9.751, 7.584], [0.905, 6.754, 10.044], [0.252, 5.694, 9.065], [4.373, 0.968, 6.006], [9.897, 6.681, 8.065], [2.63, 5.498, 6.122], [7.582, 7.654, 11.031], [3.447, 0.871, 9.007], [6.159, 1.744, 11.618], [0.361, 10.014, 10.291], [9.726, 1.893, 14.477], [1.557, 7.14, 12.568], [7.42, 2.819, 6.826], [1.883, 1.278, 8.824], [4.218, 3.235, 12.912], [0.444, 3.66, 6.016], [4.423, 2.023, 8.442], [1.805, 4.212, 6.747], [0.62, 0.262, 8.823], [6.415, 9.969, 12.652], [3.784, 10.035, 8.145], [9.432, 7.019, 6.524], [6.34, 7.835, 6.992], [5.355, 9.007, 10.437], [9.988, 4.603, 9.953], [6.276, 7.739, 10.096], [1.526, 2.923, 13.923], [8.34, 2.939, 5.417], [7.462, 1.465, 7.759], [4.465, 0.731, 14.259], [3.61, 0.397, 10.542], [5.589, 3.227, 12.02], [7.951, 6.47, 12.102], [0.131, 2.458, 13.243], [3.541, 6.37, 7.17], [8.438, 3.956, 7.502], [7.454, 0.143, 10.056], [2.795, 9.296, 5.848], [8.95, 3.905, 10.934], [5.598, 9.187, 6.428], [7.879, 5.07, 11.28], [0.24, 7.899, 5.981], [10.36, 10.484, 11.768], [7.772, 3.082, 20.137], [9.161, 4.663, 14.88], [2.437, 6.904, 17.91], [3.436, 6.325, 16.39], [7.771, 10.083, 20.137], [3.933, 1.328, 20.634], [7.478, 9.478, 16.172], [1.268, 6.577, 21.729], [7.815, 1.33, 22.094], [10.3, 6.579, 20.335], [10.299, 3.079, 20.337], [7.256, 3.021, 18.013], [2.562, 4.828, 22.105], [1.268, 3.077, 21.73], [1.537, 8.813, 17.399], [3.698, 1.285, 18.569], [9.054, 1.19, 18.466], [7.815, 4.829, 22.092], [6.522, 3.076, 21.724], [6.463, 8.301, 18.436], [9.185, 4.828, 20.621], [2.54, 2.854, 18.0], [7.3, 6.542, 18.101], [7.541, 9.9, 18.114], [0.122, 1.327, 22.15], [10.04, 10.25, 16.089], [0.652, 7.331, 14.964], [5.376, 1.326, 22.155], [3.598, 3.201, 16.189], [3.457, 4.75, 18.422], [1.268, 10.076, 21.73], [0.121, 4.828, 22.151], [2.522, 6.581, 20.148], [8.756, 4.869, 18.416], [7.746, 3.17, 14.688], [0.581, 6.402, 17.384], [3.354, 2.404, 14.365], [10.298, 10.077, 20.338], [9.517, 6.654, 12.534], [1.527, 1.027, 17.592], [5.046, 10.077, 20.342], [6.522, 6.576, 21.723], [2.563, 1.331, 22.106], [5.375, 8.326, 22.155], [7.121, 7.682, 15.074], [9.185, 1.328, 20.622], [3.651, 8.487, 18.547], [2.52, 3.082, 20.146], [7.773, 6.581, 20.136], [9.856, 4.903, 16.673], [6.13, 4.797, 18.372], [2.563, 8.33, 22.103], [3.935, 8.327, 20.632], [8.607, 6.801, 16.502], [4.823, 4.934, 16.779], [5.375, 4.827, 22.154], [7.814, 8.329, 22.091], [7.01, 6.647, 13.387], [10.137, 8.284, 16.594], [10.218, 1.535, 16.877], [0.121, 8.326, 22.152], [5.046, 3.077, 20.342], [6.126, 6.438, 16.343], [6.522, 10.076, 21.724], [9.186, 8.327, 20.621], [9.688, 3.428, 12.321], [6.481, 1.174, 17.72], [3.841, 10.227, 16.662], [5.047, 6.576, 20.34], [3.933, 4.827, 20.633], [2.52, 10.083, 20.147], [0.776, 3.435, 17.135], [7.213, 1.259, 14.73], [2.872, 10.054, 17.938], [6.321, 3.597, 16.111], [0.08, 7.706, 13.444], [8.696, -0.038, 14.56], [0.641, 1.328, 12.17], [5.855, 0.388, 15.908], [9.143, 8.516, 18.414], [8.725, 2.976, 16.674], [8.758, 0.346, 12.164], [8.992, 8.419, 14.43]]}, "run_times": ["melt and quench of 2 cells with the learned potential PET-MAD, 64 runs (155 atoms): 1,816 to 5,618 s each on 4 vCPUs (AMD EPYC, Intel Xeon).", "r²SCAN relaxation, 128 runs (155 atoms): 90 to 798 s each on 16 vCPUs (AMD EPYC, Intel Xeon).", "HSE06 single point, 4 runs (155 atoms): 434 to 780 s each on 16 vCPUs (AMD EPYC)."]}